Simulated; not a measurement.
{"formula": "Ca2B2O5", "space_group": "P2_1/c", "property": "electric field gradients and quadrupole couplings", "method": {"name": "r²SCAN", "program": "dft", "known_error": "In our tests on 74 crystals, 83 quadrupole couplings of various elements lay typically 10% from the measured ones, and within 25% four times in five, though small ones can be far off."}, "notes": ["The gradients are for atoms at rest. Vzz is the tensor's principal value of largest size. A coupling is the size of eQVzz/h, for the isotope's tabulated quadrupole moment Q (Stone, IAEA, INDC(NDS)-0833, 2021). A site's number counts its element's sites in the structure's order.", "The remaining notes are on the crystal's structure and ground state.", "The gap in r²SCAN is typically 20 to 30% too narrow, by our tests."], "caution": "Some of these results are doubtful; see the notes after them.", "values": {"sites": {"Ca1": {"Vzz_1e21_V_per_m2": -2.2, "asymmetry": 0.86, "isotope": "43Ca", "quadrupole_coupling_size_MHz": 2.17, "highest_NQR_line_MHz": 0.427}, "Ca2": {"Vzz_1e21_V_per_m2": 2.1, "asymmetry": 0.22, "isotope": "43Ca", "quadrupole_coupling_size_MHz": 2.07, "highest_NQR_line_MHz": 0.441}, "B1": {"Vzz_1e21_V_per_m2": 2.69, "asymmetry": 0.41, "Vzz_axis": "at 88° to its shortest bond (to O)", "isotope": "11B", "quadrupole_coupling_size_MHz": 2.64, "highest_NQR_line_MHz": 1.36}, "B2": {"Vzz_1e21_V_per_m2": 2.62, "asymmetry": 0.47, "Vzz_axis": "at 89° to its shortest bond (to O)", "isotope": "11B", "quadrupole_coupling_size_MHz": 2.57, "highest_NQR_line_MHz": 1.33}, "O1": {"Vzz_1e21_V_per_m2": -5.68, "asymmetry": 0.58, "isotope": "17O", "quadrupole_coupling_size_MHz": 3.51, "highest_NQR_line_MHz": 0.996}, "O2": {"Vzz_1e21_V_per_m2": -6.11, "asymmetry": 0.61, "isotope": "17O", "quadrupole_coupling_size_MHz": 3.79, "highest_NQR_line_MHz": 1.07}, "O3": {"Vzz_1e21_V_per_m2": -6.34, "asymmetry": 0.54, "isotope": "17O", "quadrupole_coupling_size_MHz": 3.92, "highest_NQR_line_MHz": 1.12}, "O4": {"Vzz_1e21_V_per_m2": -6.41, "asymmetry": 0.6, "isotope": "17O", "quadrupole_coupling_size_MHz": 3.97, "highest_NQR_line_MHz": 1.12}, "O5": {"Vzz_1e21_V_per_m2": 8.43, "asymmetry": 0.66, "isotope": "17O", "quadrupole_coupling_size_MHz": 5.22, "highest_NQR_line_MHz": 1.46}}}, "structure": {"cell": {"a": 3.543, "b": 6.344, "c": 19.254, "beta": 92.43}, "sites": [["Ca", "4e", 0.2136, 0.0535, 0.2893], ["Ca", "4e", 0.2517, 0.1905, 0.562], ["B", "4e", 0.3231, 0.7496, 0.0824], ["B", "4e", 0.3368, 0.5362, 0.3436], ["O", "4e", 0.2123, 0.7369, 0.3521], ["O", "4e", 0.259, 0.6919, 0.0152], ["O", "4e", 0.2659, 0.6117, 0.1349], ["O", "4e", 0.2982, 0.0733, 0.7831], ["O", "4e", 0.4684, 0.5464, 0.5962]], "relaxed_in": "r²SCAN", "starting_structure": "a measured one from the Crystallography Open Database"}, "ground_state": {"method": "r²SCAN", "program": "dft", "energy_above_hull_meV_per_atom": 0, "magnetic_order": "none"}, "notes_on_the_results": {"notes": ["By Löwdin's projections, B1's p orbital along the axis of Vzz holds 0.53 electrons, and the two across it 0.64 each on average; B2's p orbital along the axis of Vzz holds 0.55 electrons, and the two across it 0.64 each on average. These counts move charge from anions to cations, so they compare only between sites with like neighbours, and to about 0.03 electron. In our tests an imbalance of under 0.2 electron followed the gradient poorly.", "Where the asymmetry is near 1, Vzz's sign and axis say little."]}, "run_times": {"this_property": ["r²SCAN single point with electric field gradients (36 atoms, 90 k-points): 16 s on 16 vCPUs (AMD EPYC).", "r²SCAN single point (36 atoms, 90 k-points): 18 s on 16 vCPUs (AMD EPYC).", "Together these used 9.1 vCPU-minutes."]}}